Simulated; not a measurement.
{"formula": "Y2RuPtAl4", "space_group": "Amm2", "property": "Mössbauer parameters", "of": {"nucleus": "99Ru"}, "method": {"name": "r²SCAN", "program": "dft", "known_error": "In our tests its isomer shifts missed 11 measured ones by 0.06 mm/s on average, of a range of 1.9."}, "notes": ["The parameters are for atoms at rest. Velocities are for the γ ray of 89.4 keV. The coupling is eQVzz, for the excited level's tabulated quadrupole moment Q of +231 mb (Stone, IAEA, INDC(NDS)-0833, 2021).", "The isomer shift is against Ru metal, from the density at the nucleus by a straight line that is fitted to the measured shifts of 11 sites. Four of those are complex ions, which we calculated in salts of our own choice. We haven't compared this nucleus's calculated couplings with measured ones.", "Spin–orbit coupling is left out, which can move the gradients at and beside Pt. In our tests it moved some heavy elements' by next to nothing, and Bi's in Bi₂Se₃ by over half."], "structure": {"cell": {"a": 7.139, "b": 4.179, "c": 10.231}, "sites": [["Y", "2a", 0, 0, 0], ["Y", "2b", 0.5, 0, 0.1289], ["Ru", "2a", 0, 0, 0.2754], ["Pt", "2b", 0.5, 0, 0.8474], ["Al", "4c", 0.1926, 0, 0.7194], ["Al", "4c", 0.3041, 0, 0.407]], "relaxed_in": "r²SCAN", "starting_structure": "a calculated one from the Open Quantum Materials Database"}, "values": {"sites": {"Ru": {"isomer_shift_mm_per_s": -0.11, "quadrupole_coupling_mm_per_s": 0.41, "Vzz_1e21_V_per_m2": 5.31, "asymmetry": 0.76, "Vzz_axis": "along c (towards a neighbouring Y)"}}}, "ground_state": {"method": "r²SCAN", "program": "dft", "energy_above_hull_meV_per_atom": 62, "magnetic_order": "none"}, "notes_on_the_results": {"notes": ["By Löwdin's projections, Ru's d orbitals hold 7.69 electrons, and dxy + dx²−y² − (dxz + dyz)/2 − dz² is −0.02, with z along the axis of Vzz. These counts move charge from anions to cations, so they compare only between sites with like neighbours, and to about 0.03 electron. A positive imbalance makes Vzz more positive, but uneven p orbitals, which aren't counted, often outweigh it."]}, "run_times": {"this_property": ["r²SCAN single point with electric field gradients, 2 runs (8 atoms): 15 s (1,344 k-points) and 23 s (2,700 k-points) on 16 vCPUs (AMD EPYC).", "r²SCAN single point (8 atoms, 576 k-points): 27 s on 4 vCPUs (AMD EPYC).", "Together these used 12 vCPU-minutes."]}}